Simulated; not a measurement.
{"formula": "Zr4Ti3", "space_group": "P6_3/m", "property": "relaxed structure and formation energy", "method": {"name": "r²SCAN", "program": "dft", "known_error": "On alloys and other crystals with few anions or none in our tests, it missed measured formation enthalpies by 0.05 eV per atom and volumes by 1.5% on average. Its competing phases and elements may have used any of our builds. Put on one zero, their energies agreed within 0.13 meV per atom in nine of ten, but about one magnetic run in fifty ended in another state."}, "notes": ["A learned potential took the relaxation's first steps, and DFT finished it. No distortion of lower symmetry was looked for, except any that an order of spins or orbitals brings, so the crystal may be unstable against one.", "The hull is built from a list of measured and predicted phases of these elements, in the same method. Most of those were relaxed by a learned potential and then loosely by DFT, which in a few left the potential's cell as it was.", "In our tests the cohesive energies of 22 transition metals missed by 0.4 eV per atom on average, and a compound carries its elements' errors in proportion.", "The states at the Fermi level are averaged over about 0.1 eV.", "A label such as Zr1 counts that element's sites, in the structure's order.", "The formation energy is relative to ω-Zr (lower in r²SCAN than its usual form) and ω-Ti (lower in r²SCAN than its usual form).", "Our list of phases has no other structure of this formula, so none was compared."], "structure": {"cell": {"a": 8.303, "c": 4.886}, "sites": [["Zr", "2c", "1/3", "2/3", 0.25], ["Zr", "6h", 0.4523, 0.0907, 0.25], ["Ti", "6h", 0.0377, 0.8211, 0.25]], "relaxed_in": "r²SCAN", "before_relaxation": {"source": "a calculated one from the Open Quantum Materials Database", "space_group": "P6_3/m", "cell": {"a": 8.265, "c": 4.903}, "sites": [["Zr", "2c", "1/3", "2/3", 0.25], ["Zr", "6h", 0.4515, 0.0908, 0.25], ["Ti", "6h", 0.0383, 0.8225, 0.25]]}}, "values": {"formation_energy_eV_per_atom": 0.049, "energy_above_hull_meV_per_atom": 49, "cohesive_energy_eV_per_atom": 5.21, "band_gap_eV": 0.0, "states_at_fermi_level_per_eV_per_atom": 0.97, "unenhanced_sommerfeld_coefficient_mJ_per_K2_per_mol_of_atoms": 2.28, "density_g_per_cm3": 5.79, "volume_Å3_per_atom": 20.84, "magnetic_order": "none", "dimensions_of_bonding": 3, "is_polar": false, "nearest_neighbours_Å": {"Ti–Ti": 2.88, "Zr–Ti": 2.94, "Zr–Zr": 3.1}, "neighbours": {"Zr1": "9 Zr (6 at 3.10 and 3 at 3.15 Å) and 3 Ti at 3.29 Å [anticuboctahedron]", "Zr2": "5 Ti (4 at 2.94 to 3.03 and 1 at 3.41 Å) and 7 Zr at 3.10 to 3.30 Å [anticuboctahedron]", "Ti": "6 Ti (2 at 2.88 and 4 at 2.96 Å) and 6 Zr at 2.94 to 3.41 Å [anticuboctahedron]"}, "lowest_mixture_of_other_formulas": [{"formula": "Zr", "share_of_atoms": 0.571}, {"formula": "Ti", "share_of_atoms": 0.429}], "energy_above_that_mixture_meV_per_atom": 49}, "notes_on_the_results": {"notes": ["The relaxed crystal is itself among the listed phases, one from OQMD.", "No lower state came from starting with parallel or opposed spins."]}, "run_times": {"relaxation_and_ground_state": ["The learned potential PET-MAD, first guess at the structure, which DFT may not use (14 atoms): 9 s on 4 vCPUs (Intel Xeon).", "r²SCAN single point, 18 runs: from 7 s (14 atoms, 175 k-points, light settings) to 7.0 min (28 atoms, 126 k-points, spin-polarised, light settings) on 4 vCPUs, summing to 20 min.", "r²SCAN single point (14 atoms, 175 k-points, spin-polarised, light settings): 8 s on 16 vCPUs (AMD EPYC).", "r²SCAN relaxation (14 atoms, 200 k-points, 6 steps): 25 s on 4 vCPUs (AMD EPYC 9R45).", "r²SCAN single point with band energies (14 atoms, 200 k-points, bands at 108 k-points): 27 s on 4 vCPUs (AMD EPYC 9R45).", "Together these used 86 vCPU-minutes."]}}